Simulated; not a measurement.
{"formula": "BaCaIn2Sn2", "space_group": "P-3m1", "property": "Bader charges", "method": {"name": "r²SCAN, with Bader's analysis of the density", "program": "our DFT code", "known_error": "In our tests on over 100 crystals, our DFT code's and VASP's mean charges of an element differed by 0.01 e in the median, and by about 0.3 e at most, in perchlorates, where our DFT code's match a calculation with all the electrons."}, "notes": ["A Bader charge is not an oxidation state: in a salt it's usually smaller, and in an alloy it also counts how the atoms share the space.", "Our own script averages the atoms' charges, and gives any maximum of the density on a bond between two like atoms of a non-metal or metalloid to those atoms.", "Electrons between the atoms, as in an electride, count as an atom's unless the density has a maximum there.", "The values leave out spin–orbit coupling."], "structure": {"cell": {"a": 4.769, "c": 9.879}, "sites": [["Ba", "1a", 0, 0, 0], ["Ca", "1b", 0, 0, 0.5], ["In", "2d", "1/3", "2/3", 0.2274], ["Sn", "2d", "1/3", "2/3", 0.6905]], "relaxed_in": "r²SCAN", "starting_structure": "a calculated one from the Alexandria database"}, "values": {"mean_charges_e": {"Ba": 1.22, "Ca": 1.4, "In": -0.37, "Sn": -0.93}, "mean_basin_volumes_Å3": {"Ba": 30.8, "Ca": 16.3, "In": 33.4, "Sn": 40.3}}, "ground_state": {"method": "r²SCAN", "program": "our DFT code", "energy_above_hull_meV_per_atom": 66, "magnetic_order": "none"}, "run_times": {"this_property": ["Our DFT code, r²SCAN single point with Bader charges (6 atoms, 540 k-points): 18 s on 4 vCPUs (AMD EPYC)."]}}